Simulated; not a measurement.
{"material": "amorphous Si₅₈Ca₄₂ oxide", "nominal_atomic_percent": {"Ca": 16.28, "O": 61.24, "Si": 22.48}, "how_its_cells_were_made": "The learned potential PET-MAD-S 1.6 cooled 6 melts of about 98 atoms (starting temperature 3600 to 4100 K) at 78 to 91 K/ps, with its pressure corrected to DFT's, to 45% of their starting temperature, and then to 300 K in a few ps. VASP, in r²SCAN+rVV10 without spin, then relaxed each glass's atoms and volume at 0 K. Springs kept the hot anions from pairing. So fast a quench leaves more disorder than a real glass has, and the composition may really crystallise or unmix.", "cell": "Number 5 of 6. One cell's values scatter about the glass's.", "atoms_in_the_cell": {"Ca": 16, "O": 60, "Si": 22}, "structure": {"method": "A learned potential's quench, last relaxed in r²SCAN+rVV10 by our DFT code.", "cubic_cell_side_angstrom": 10.969, "positions_angstrom": {"Ca": [[0.3, 6.51, 7.47], [2.92, 0.04, 3.84], [3.2, 4.1, 9.43], [5.87, 6.55, 10.87], [5.21, 0.28, 6.36], [9.46, 1.54, 10.56], [2.23, 0.38, 0.23], [8.0, 8.54, 1.53], [8.65, 2.14, 7.27], [6.9, 2.89, 4.19], [4.25, 5.19, 3.2], [5.48, 0.0, 1.18], [2.73, 8.45, 6.82], [1.27, 4.42, 1.13], [8.9, 5.46, 10.78], [0.05, 9.19, 4.69]], "O": [[1.74, 2.46, 10.1], [2.5, 5.92, 7.59], [10.97, 5.12, 4.89], [1.23, 0.36, 8.57], [7.5, 0.12, 6.68], [10.96, 0.49, 0.84], [5.15, 3.2, 2.84], [0.68, 8.72, 7.97], [1.57, 8.14, 0.71], [4.2, 9.81, 7.82], [3.87, 7.06, 1.12], [6.99, 6.76, 8.31], [8.5, 6.39, 6.23], [6.05, 2.53, 6.32], [2.01, 5.53, 3.18], [10.05, 10.73, 7.1], [10.85, 3.24, 3.05], [9.42, 10.74, 3.08], [2.18, 5.84, 10.43], [6.75, 0.53, 3.4], [3.5, 8.07, 9.72], [9.91, 3.55, 0.65], [4.91, 7.51, 3.36], [3.68, 9.64, 2.22], [1.45, 10.28, 6.07], [6.77, 4.51, 10.46], [8.05, 7.65, 10.45], [9.44, 5.64, 8.53], [5.86, 8.69, 1.2], [1.0, 2.66, 5.27], [2.13, 2.76, 7.59], [5.98, 8.83, 9.45], [10.26, 8.96, 1.43], [8.47, 2.15, 2.37], [7.86, 10.91, 1.03], [4.08, 6.74, 5.62], [10.5, 2.34, 8.56], [3.41, 1.54, 5.51], [3.55, 1.4, 1.76], [8.37, 9.05, 8.2], [7.63, 2.11, 9.52], [10.67, 6.27, 0.89], [1.24, 7.26, 5.4], [9.3, 3.01, 5.26], [5.6, 2.26, 0.38], [6.43, 7.99, 5.53], [4.21, 9.37, 5.14], [0.25, 7.4, 3.14], [8.72, 4.65, 2.85], [0.98, 10.29, 3.01], [7.19, 6.29, 1.62], [3.11, 4.22, 5.57], [5.32, 3.06, 8.85], [6.48, 5.23, 4.1], [8.26, 7.2, 3.74], [7.4, 4.29, 7.51], [4.89, 4.92, 7.29], [8.85, 8.92, 5.64], [3.6, 4.0, 0.88], [4.16, 10.58, 10.37]], "Si": [[8.06, 0.55, 2.51], [0.97, 6.26, 4.15], [3.57, 5.46, 6.52], [4.44, 9.42, 9.34], [7.96, 7.58, 5.28], [0.23, 7.62, 1.5], [1.09, 2.01, 8.69], [6.43, 2.98, 10.12], [10.7, 10.46, 2.04], [10.7, 3.5, 4.69], [5.89, 3.65, 7.42], [4.52, 8.34, 1.99], [2.46, 2.72, 5.96], [0.64, 10.25, 7.47], [8.6, 9.99, 6.9], [8.1, 5.75, 7.68], [4.42, 2.75, 1.5], [2.7, 7.26, 10.9], [7.4, 8.16, 9.1], [4.93, 7.97, 4.91], [9.48, 3.4, 2.18], [7.57, 5.79, 3.08]]}}, "density": {"method": "The volume that VASP's r²SCAN+rVV10 gave after the learned potential's quench.", "known_error": "It was 4% from the measured density (root mean square) in 45 oxide glasses and dense films.", "g_per_cm3": 2.79}, "thermal_conductivity": {"method": "Calculated by the harmonic theory of Allen and Feldman, in r²SCAN+rVV10 without spin, by our plane-wave PAW DFT code. That relaxed the cell's atoms again at its volume, to 0.003 eV/Å, and found its force constants by perturbation theory, at 500 eV and Γ. They were interpolated to 4×4×4 wavevectors, with the long-ranged forces of the Born charges. A mode's diffusivity sums its couplings to the others by the heat flux, and we gave that sum's delta function a Gaussian's standard deviation of 1.3 meV, which is four spacings of the lower half of the modes. The modes have Bose–Einstein statistics, and the structure is frozen at every temperature. Anharmonicity, the long free paths of sound waves, any electrons' heat and a film's interfaces are left out.", "known_error": "It usually reads low, and it failed its check on films. For about 55 bulk oxide glasses at room temperature, it gave a median 0.8 of the measured value, and 0.65 to 1.1 for eight in ten. About a quarter of those were measured as diffusivities, which we multiplied by our own heat capacities. For 19 oxide and nitride films the median was 0.8 too, but that range was 0.5 to 1.6, and it predicted the changes between one laboratory's films no better than assuming none. In–Zn and In–Ga–Zn oxides read 0.45 to 0.75, and no oxide of Hf or Zr could be checked. Other temperatures are nearly unchecked, and the cold values can be much lower still, as Si₃N₄'s was at 100 K.", "at_300_k_w_per_m_k": 0.871, "along_x_y_and_z_at_300_k_w_per_m_k": [0.964, 0.849, 0.799], "by_temperature_w_per_m_k": {"100 K": 0.47, "150 K": 0.636, "200 K": 0.743, "250 K": 0.817, "300 K": 0.871, "400 K": 0.942, "500 K": 0.986, "600 K": 1.01}}, "dielectric_response": {"method": "Perturbation theory in r²SCAN+rVV10 by our DFT code, on a shifted 2×2×2 mesh, with the ions' part from the harmonic modes at Γ. One soft mode can dominate that part in a cell.", "known_error": "These weren't themselves checked against measurements. In 356 oxide cells both constants were a median 2% above those of a method in VASP, whose static constant erred by about 25% against measured oxides. That one was 1.6 to 1.8 times too high for five of nine films with much La or Zr, and only 0.4 to 0.6 of the four highest measured constants, those of Nb₂O₅, SrTa₂O₆, LaLuO₃ and a bismuth borate.", "electronic_dielectric_constant": 2.64, "static_dielectric_constant": 8.67, "mean_born_charges_e": {"Ca": 2.36, "O": -1.77, "Si": 3.1}}, "run_times": ["r²SCAN+rVV10 relaxation, perturbation theory with a field and Allen–Feldman sums in our DFT code (98 atoms): 312 s on 16 vCPUs (AMD EPYC)."]}